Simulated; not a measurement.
{"formula": "Cs2SnI6", "space_group": "Fm-3m", "property": "relaxed structure and ground state", "method": {"name": "MS2", "program": "VASP 6.6.1", "in_general": "The crystal is relaxed with density functional theory in VASP, a plane-wave PAW code, using MS2, a meta-GGA functional, with spin. DFT starts from a learned potential's guess (PET-MAD or PET-OMat) where that lies near the starting structure, and from the starting structure too where the guess goes far. A few collinear magnetic orders are tried wherever a moment survives, and the relaxation keeps the starting symmetry unless such an order lowers it. All this is at 0 K, for perfectly ordered crystals, without zero-point energy, spin–orbit coupling, a Hubbard U or long-range dispersion forces. VASP gives the energies, forces and stresses, and our own optimiser moves the atoms and the cell, with the stress corrected for the finite cutoff. In our tests, runs on one structure settled in states up to 0.17 eV per atom apart, and volumes were up to 8% too small.", "caveats": ["Spin–orbit coupling, which is left out, may narrow this gap. In our tests on 207 iodides, pooled over methods from PBE and r²SCAN to hybrids and G₀W₀, it took 0.2 eV off the gap in the median, and up to 0.5."]}, "structure": {"cell": {"a": 11.842}, "sites": [["Cs", "8c", 0.25, 0.25, 0.25], ["Sn", "4a", 0, 0, 0], ["I", "24e", 0.2424, 0, 0]], "relaxed_in": "MS2", "starting_structure": "a measured one from the Crystallography Open Database", "before_relaxation": {"space_group": "Fm-3m", "cell": {"a": 11.628}, "sites": [["Cs", "8c", 0.25, 0.25, 0.25], ["Sn", "4a", 0, 0, 0], ["I", "24e", 0.2454, 0, 0]]}}, "values": {"volume_Å3_per_atom": 46.13, "density_g_per_cm3": 4.58, "formation_energy_eV_per_atom": -0.981, "band_gap_eV": 0.67, "least_direct_gap_eV": 0.67, "magnetic_order": "none"}, "measured": ["Measured at an unlisted temperature: a = 11.628 Å (Stoumpos et al., Inorganic Chemistry, 2013; COD 4335642). The relaxed volume is 5.6% larger. In the measured cell, the relaxed fractional coordinates put every atom within 0.04 Å of its measured place."], "notes_on_the_results": {"notes": ["Relaxed Cs₂SnI₆: space group Fm-3m, 9 atoms in the primitive cell, 46.13 Å³ per atom, 4.58 g/cm³", "Neighbours: Cs has 12 I at 4.19 Å [CsI₁₂ cuboctahedron]. Sn has 6 I at 2.87 Å [SnI₆ octahedron]. I has 1 Sn at 2.87 Å and 4 Cs at 4.19 Å.", "Formation energy: −0.981 eV per atom, from bcc Cs (space group Im-3m), white Sn (space group I4_1/amd; MS2 puts this form 43 meV per atom lower than grey Sn) and solid I₂ (space group Cmce).", "Magnetism: no moments survive from a start with parallel spins.", "Band gap (MS2): 0.67 eV, direct, at Γ. Spin–orbit coupling, which is left out, may narrow this gap. In our tests on 207 iodides, pooled over methods from PBE and r²SCAN to hybrids and G₀W₀, it took 0.2 eV off the gap in the median, and up to 0.5."]}, "run_times": {"this_calculation": ["VASP, MS2 single point (9 atoms, 16 k-points, spin-polarised, light settings): 3.4 min on 4 vCPUs (Intel Xeon).", "The learned potential PET-OMat, finite-difference Hessian to precondition DFT's relaxation, 2 runs (9 atoms): 10 s each on 4 vCPUs (Intel Xeon).", "VASP, MS2 relaxation, 2 runs (9 atoms): 8.1 min (4×4×4 k-mesh, 3 steps) and 9.9 min (3×3×3 k-mesh, 4 steps) on 16 vCPUs.", "VASP, MS2 single point with band energies (9 atoms, 4×4×4 k-mesh, bands at 34 k-points): 3.3 min on 16 vCPUs (Intel Xeon).", "Together these used 5.9 vCPU-hours."]}}